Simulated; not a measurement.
{"property": "XPS core-level shifts at a defect", "host": "diamond", "formula": "C", "space_group": "Fd-3m", "defect": "an interstitial H", "symbol": "H_i(-1)", "charge": -1, "series": ["Core-level shifts of the host's atoms around an interstitial guest in diamond"], "method": "Every value is calculated by DFT, and not measured, in the plane-wave PAW program VASP 6.6.1. The cell has 216 sites, on a lattice from r²SCAN in our DFT code, with one mean-value k-point, a cutoff of 410 eV and the PAW files C and H. The start is the lowest state of this charge in an earlier search of many sites, shapes and spins, in r²SCAN and HSE06. Its relaxation is in the meta-GGA r²SCAN, as a closed shell. That state's bonds, charges and core levels are used to choose at most three atoms, within 5.5 Å of the defect. On that structure, r²SCAN, the screened hybrid HSE06 and the GGA PBEsol give each one's binding energy as the difference of two total energies (ΔSCF), without and with a whole core hole. Its electron leaves the cell, the valence electrons relax, and the atoms and the other core electrons are held. The hole has no spin, and there is no spin–orbit coupling. Such an energy holds a constant of the PAW file, so only its shift is given, from a reference in the same supercell. Our own code aligns each cell with the perfect one by its far atoms' core levels, and takes out the potential of a charged defect's images, as Kumagai and Oba's point charges (Phys. Rev. B 89, 195205) in the crystal's calculated static permittivity. The warm-ups start from neutral atoms' density, which in a charged cell draws a harmless warning from VASP's mixer (BRMIX).", "definitions": "A positive shift is to a higher binding energy. It's that between two peaks of one sample, with one Fermi level, in the limit of few defects. A defect that moves the Fermi level also moves all the peaks together, which isn't counted. A charged defect's own potential is counted, with no screening by free carriers or by a nearby defect of the other sign. The initial-state part is from the Kohn–Sham core level in the ground state, and the screening part is the rest, which is negative where the electrons screen the hole better than at the reference. The final state is the one that an SCF with a closed shell reached, and there are no satellites, widths or intensities. Few atoms lie beside a dilute defect, so a shift doesn't show that its peak could be seen. A small v is a vacancy.", "lab_check": "This method missed its lab check, whose mark was a mean miss of 25%. On 36 shifts of a host's atom with one or two known bonds changed, r²SCAN's mean miss was 0.63 eV, or 56% of the measured shifts' mean size (59% in HSE06 and 52% in PBEsol). Of the 34 that were measured at 0.3 eV or more, it gave 33 the right sign and 1 almost no shift, but it gave the smaller shift of Si–H in silicon the wrong sign. All are lines of O, C, Si, Ge or As, so no metal's line was checked, and none was measured at a lone defect in a bulk crystal. They are of the same bond at a surface, at an interface or in a film, where its strain, screening and charge differ. Our shift was too large in 13 of the 14 where our defect was charged (mostly O–H), and too small in 15 of the 22 where it was neutral. On 6 shifts between two forms of a guest, mostly in heavily doped or implanted samples, r²SCAN's mean miss was 2.55 eV (89%), with every sign right. Most of that miss is from two shifts in SiO₂ between forms of opposite charge, which it made about 2.5 times too large.", "known_error": "In our tests in r²SCAN, a cell about twice as large moved 35 shifts at 16 charged defects by a mean 0.02 eV (1.5% of their mean size) and at most 0.08, and 12 shifts at 6 neutral ones by a mean 0.04 eV (6%) and at most 0.15, at a deep defect in silicon. A cutoff of 600 eV with harder PAW files for the light elements moved 20 shifts by a mean 0.01 eV (0.7%). Like atoms' core levels in the perfect cells differ by up to 0.04 eV, and mostly by under 0.01, so a shift of under 0.1 eV means little. Searching 61 defects again, with three times the random moves, found a lower state at 7 of their 183 stable charges (4%).", "notes": ["H has no core level.", "With one k-point, atoms that should be alike beside a deep defect in silicon can differ in their places and shifts, and the most shifted of them is the one given. This host has shown the same error."], "lines": [{"line": "C 1s", "atom": "C2", "which": "the C whose bonds the defect changes most, or one of several such, which is on or near a site of its own, 1.2 Å from the nearest part of the defect", "neighbours_in_r²SCAN": "1 H at 1.16 Å and 3 C at 1.47 Å", "against": "the line of C in the perfect crystal", "shift_eV": {"r²SCAN": -3.92, "HSE06": -4.15, "PBEsol": -3.79}, "agreement_between_methods": "The three methods agree on the sign. They span 0.36 eV, or 9% of their mean size.", "parts_in_r²SCAN_eV": {"initial_state": -3.74, "screening": -0.18}, "alignment_and_images_included_in_r²SCAN_eV": -0.61, "reference_sites_in_r²SCAN": [{"neighbours": "4 C at 1.54 Å"}]}], "structure_in_r²SCAN": {"shape": "One H lies between the sites, with 2 C at 1.16 Å. Of the host's other atoms, these have drawn apart: C–C from 1.54 to 2.32 Å.", "largest_force_eV_per_Å": 0.02, "triplet_above_the_closed_shell_at_this_structure_and_k_point_eV": 1.84, "nearest_and_most_shifted_atoms": {"columns": "atom, x, y and z (Å from the defect's middle), and initial-state shift (eV; C 1s) from its own site in the perfect crystal, or for one of the defect's own atoms from its reference", "rows": ["H1 0.000 0.000 0.000 –", "C2 0.673 0.668 0.668 -3.74", "C3 -0.673 -0.669 -0.669 -3.74", "C4 -0.393 1.385 1.385 -1.16", "C5 1.387 -0.394 1.386 -1.17", "C6 1.387 1.386 -0.394 -1.17", "C7 0.393 -1.386 -1.386 -1.16", "C8 -1.387 -1.387 0.393 -1.17", "C9 -1.387 0.393 -1.386 -1.17", "C10 -1.314 0.448 2.213 -0.71", "C11 -1.314 2.213 0.448 -0.71", "C12 0.449 -1.314 2.214 -0.71", "C13 0.449 2.214 -1.314 -0.71", "C14 1.313 -0.449 -2.214 -0.71", "C15 1.313 -2.214 -0.449 -0.71", "C16 -0.449 -2.215 1.313 -0.71"]}, "primitive_cell_Å": ["0.0000 1.7799 -1.7799", "-1.7799 -1.7799 0.0000", "0.0000 1.7799 1.7799"], "supercell_matrix": [[-3, 0, 3], [-3, 0, -3], [-3, -6, -3]], "nearest_image_Å": 10.7}, "run_times": ["r²SCAN relaxation in VASP, with core levels and a triplet's single point (217 atoms): 519 s on 16 vCPUs (AMD EPYC).", "r²SCAN relaxation of the perfect cell in VASP, with core levels and Bader charges (216 atoms): 156 s on 16 vCPUs (AMD EPYC).", "r²SCAN single point in VASP, and its Bader charges in critic2 (216 atoms): 141 s on 16 vCPUs (AMD EPYC).", "r²SCAN single points without a core hole and with each, in VASP, from a semilocal warm-up, 2 runs (216 to 217 atoms): 201 to 263 s each on 16 vCPUs (AMD EPYC).", "HSE06 single point without a core hole, in VASP, from a semilocal warm-up, 2 runs (216 to 217 atoms): 290 to 385 s each on 16 vCPUs (AMD EPYC).", "HSE06 single point with a core hole, in VASP, from a semilocal warm-up, 2 runs (216 to 217 atoms): 299 to 319 s each on 16 vCPUs (AMD EPYC).", "PBEsol single points without a core hole and with each, in VASP, from a semilocal warm-up, 2 runs (216 to 217 atoms): 127 to 156 s each on 16 vCPUs (AMD EPYC).", "PBEsol single point without a core hole, in VASP, from a semilocal warm-up (216 atoms): 80 s on 16 vCPUs (AMD EPYC)."]}